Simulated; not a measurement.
{"formula": "CuMgInTe3", "space_group": "Cm", "property": "point defect", "of": {"defect": "Cu on Mg's site"}, "method": {"name": "r²SCAN+rVV10 supercell at one k-point, searched from several starting structures in PBEsol, corrected for its size, and set against HSE06's band edges", "program": "VASP 6.6.1, with our DFT code for the band edges and the permittivity, and pydefect 0.10.1 for the correction"}, "notes": ["Charges from +1 to −3 were calculated, in a supercell of 48 atoms whose images lie 10.9 Å apart. There, at one mean-value k-point, away from Γ, VASP relaxed 15 defect structures with PBEsol, and then, with r²SCAN+rVV10, the best at each charge that the defect held. A relaxation stops, often at its first step in the second functional, once it is predicted to gain under 4 meV more in the first or 8 meV in the second, and that gain is counted. One that runs out of steps may have up to 50 meV left. The size correction (after Kumagai and Oba) uses a static permittivity of 10.5 to 11.0 by axis.", "Only the nearest neighbours are listed, so longer bonds may be left out.", "The remaining notes are on the crystal's structure and ground state.", "r²SCAN+rVV10 puts Cu's and Ag's filled d levels too high, so such a compound's gap is typically 0.6 to 1.1 eV too narrow, and can close.", "With spin–orbit coupling a gap in r²SCAN+rVV10 is usually too narrow, so it needn't be nearer the real one than the gap without."], "caution": "Some of these results are doubtful; see the notes after them.", "structure": {"cell": {"a": 14.748, "b": 4.443, "c": 6.277, "beta": 115.18}, "sites": [["Cu", "2a", 0, 0, 0], ["Mg", "2a", 0.3384, 0, 0.3245], ["In", "2a", 0.6631, 0, 0.6373], ["Te", "2a", 0.1572, 0, 0.9131], ["Te", "2a", 0.4985, 0, 0.2042], ["Te", "2a", 0.8448, 0, 0.5957]], "relaxed_in": "r²SCAN+rVV10", "starting_structure": "a calculated one, made by putting other elements into a structure from the Materials Project or the Crystallography Open Database and relaxing it with the learned potential PET-OMat"}, "values": {"stable_charges": null, "transition_levels": null, "formation_energy_with_fermi_level_at_valence_band_top_eV": null, "formation_energy_with_fermi_level_in_mid_gap_eV": null}, "ground_state": {"method": "r²SCAN+rVV10", "program": "our DFT code", "energy_above_hull_meV_per_atom": 27, "magnetic_order": "none"}, "notes_on_the_results": {"notes": ["The band edges are HSE06's, by our DFT code, 1.4 eV apart. Aligned by the mean electrostatic potential, HSE06's valence-band top lies 0.45 eV below r²SCAN+rVV10's, and its conduction-band bottom 0.12 eV above r²SCAN+rVV10's, whose gap is 0.86 eV with the supercell's settings. These values leave out spin–orbit coupling, which narrows the ground state's gap by 0.12 eV. Unless it is said below, a deep level stays put while those edges move, so its depth changes by that edge's shift.", "The defect's levels aren't settled, since at a charge of −3 the whole cell rearranged. Started from the same rearrangement, the perfect supercell gains nothing that matters in PBEsol, so the rearrangement is the defect's own, and reaches too far for this cell.", "The study goes on without counting those runs of the defect, so none of the numbers below is settled. That leaves no calculated state at a charge of −3, though one there may be stable. It may lie far lower, so any formation energy below may be far too high, and any charge beyond those that were calculated is a guess. As the Fermi level rises through the gap, the defect's charge goes from 0 to −1. (0/−1) lies 0.33 eV above the valence-band top and 1.09 eV below the conduction-band bottom.", "At a charge of −1, it has 4 Te at 2.57 to 2.60 Å, where Mg had 4 Te at 2.77 to 2.82 Å. At a charge of 0, with one unpaired electron and 65% of the atoms' spin on five Cu and three Te, it has 4 Te at 2.56 to 2.61 Å, where Mg had 4 Te at 2.77 to 2.82 Å.", "Formation energy, not settled: −0.15 eV with the Fermi level in mid-gap (0.23 eV at the valence-band top and −0.86 eV at the conduction-band bottom), under the conditions of growth that favour the defect most, with chemical potentials, counted from the elements at 0 K, of −0.07 eV for Cu and −1.97 eV for Mg, in equilibrium with solid MgTe from the Materials Project, solid Cu₅Te₄ from our own calculations and solid MgTe₂ from the Materials Project. Under the conditions that favour it least, it costs 0.30 eV more. Where the energy is below zero, the defect would form until it had moved the Fermi level. These energies put the crystal 27 meV per atom above its competing phases of other formulas, which is within the functional's error, so it is taken as level with them, which narrows the chemical potentials' range or fixes them.", "At a charge of 0 the defect can capture an electron from the conduction-band bottom, which frees 1.09 eV. Its luminescence isn't settled, since its levels aren't, so these numbers are only for information. The atoms then move, by 1.0 amu^½ Å in mass-weighted distance, and give 0.05 eV to phonons, so the emission peaks at 1.04 eV. Of that relaxation, 0.04 eV is the correction for the cell's size, mostly for the ions' polarisation beyond it. The motion and its forces are only those within the cell. They relax too little within the cell for the phonons' energy to be told from noise, but by a classical estimate the band is 0.12 eV wide at half its height at 300 K. As it came, that energy is 22 meV, for a Huang–Rhys factor of 2.2, which is only for information. The two states' parabolas cross 5.6 eV up, which is the classical barrier to capture without light. Any error in HSE06's gap passes into these energies.", "At a charge of −3 at least one starting structure didn't settle, or rearranged the whole cell, and is left out. Where Cu has a partly filled d or f shell, its levels are less sure, since r²SCAN misplaces such a shell.", "These further numbers aren't settled. A state at a charge of −3 isn't counted, since the whole cell rearranged. If it is counted, then by r²SCAN+rVV10's own states, at +1, 0, −1 and −3, the uncounted state at a charge of −3 misses being stable by 0.55 eV."], "on_the_method": {"known_error": "This sort of defect wasn't checked systematically, but donors' levels deeper than 0.1 eV were 0.4 eV from measured ones on average, and anion vacancies' 0.6 eV; formation energies were 0.5 eV off for Schottky and Frenkel pairs, nearly all in halides, and a like calculation of neutral oxygen vacancies was 0.8 eV off."}}, "run_times": {"this_property": ["Our DFT code, r²SCAN single point, 2 runs (6 atoms): 12 s (48 k-points) and 22 s (192 k-points) on 4 vCPUs (AMD EPYC).", "Our DFT code, r²SCAN single point with band energies, 2 runs (6 atoms, 135 k-points): 18 s (bands at 22 k-points) and 35 s (bands at 164 k-points) on 4 vCPUs (AMD EPYC).", "Our DFT code, HSE06 single point with band energies (6 atoms, 72 k-points, bands at 3 k-points): 80 s on 16 vCPUs (AMD EPYC).", "Our DFT code, r²SCAN single point with band energies (6 atoms, 135 k-points, bands at 4 k-points): 12 s on 4 vCPUs (Intel Xeon 6975P-C).", "Our DFT code, r²SCAN DFPT Γ-point phonons, permittivity and Born charges with their ground state (6 atoms, 135 k-points, further k-points of its own for the field's response): 4.6 min on 4 vCPUs (Intel Xeon 6975P-C).", "pydefect, finite-size charge corrections, 24 runs: 1 to 4 s each on 4 vCPUs, summing to 60 s.", "Its runs, timed or not, include those on the perfect crystal, and any on an element, but not those behind its hull of competing phases."]}}